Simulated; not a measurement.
{"formula": "Y2Ni4GeSi3", "space_group": "P-4m2", "property": "optical response and colour of a metal", "method": {"name": "r²SCAN", "program": "dft", "known_error": "In our tests on 21 metals, its reflectance near 633 nm missed the measured one by 4 percentage points in the median, but by 19 to 28 in copper, TiN and AuAl₂, and in an earlier test by 38 in VN."}, "notes": ["The spectrum is that of independent particles, without local fields or spin–orbit coupling. The free electrons' damping isn't calculated, but taken as 0.1 eV. The transitions between bands are smeared by 0.1 eV, and their lifetimes, which would smooth peaks and dips, are left out.", "A reflectance is a flat surface's at normal incidence, and the colour is that of its mirror reflection in daylight. They and ε are means over polarisations. The film is free-standing and has that mean ε, and the sunlight is AM1.5G. The sphere is far smaller than the wavelength, and a value for a range is a mean over photon energy.", "The lowest plasmon is taken as the first energy at which ε₁ rises through zero with an ε₂ under 2, or under 5 if that zero is sharp. The strongest peak of energy loss can lie far higher. Over 8 eV ε₁ often grazes zero, so the plasmon can be many eV wide, and another zero could have counted. Its energy hasn't been tested against measurement."], "values": {"unscreened_plasma_energy_of_free_electrons_eV": 4.95, "least_unscreened_plasma_energy_over_polarisations_eV": 3.99, "polarisation_of_plasmon_and_onset": "across c", "lowest_plasmon_eV": 17.16, "interband_onset_eV": null, "reflectance_percent": {"450 nm": 41, "550 nm": 42, "633 nm": 53, "650 nm": 54}, "permittivity_at_633_nm": {"ε1": -2.7, "ε2": 13}, "interband_ε2": {"0.5 eV": 57, "0.75 eV": 34, "1 eV": 26, "1.25 eV": 18, "1.5 eV": 14, "2 eV": 13, "3 eV": 9.6, "5 eV": 9.5}, "plasmonic_quality_−ε1/ε2_at_633_nm": 0.2, "colour_CIELAB": {"L*": 73, "a*": 7, "b*": 5, "C*": 9}, "sunlight_absorbed_by_an_opaque_piece_percent": 42, "daylight_through_a_10_nm_film_percent": 39, "width_of_hyperbolic_range_eV": 0.0, "absorption_of_a_small_sphere_in_water_um2_per_um3": {"400 to 700 nm": 21, "700 to 1350 nm": 7.1}, "mean_interband_ε2_from_800_to_2500_nm": 28}, "structure": {"cell": {"a": 3.967, "c": 9.491}, "sites": [["Y", "2g", 0, 0.5, 0.2477], ["Ni", "1a", 0, 0, 0], ["Ni", "1b", 0.5, 0.5, 0], ["Ni", "2g", 0, 0.5, 0.63], ["Ge", "1c", 0.5, 0.5, 0.5], ["Si", "1d", 0, 0, 0.5], ["Si", "2g", 0, 0.5, 0.8732]], "relaxed_in": "r²SCAN", "starting_structure": "a calculated one from the Alexandria database"}, "ground_state": {"method": "r²SCAN", "program": "dft", "energy_above_hull_meV_per_atom": 17, "magnetic_order": "none"}, "notes_on_the_results": {"notes": ["The free electrons' plasma energy is 4.95 eV (5.4 across c and 4.0 along c). The plasmon is given for light polarised across c, where the crystal conducts best. That polarisation's ε₁ first rises through zero at 2.33 eV, but with an ε₂ of 11 that is too damped to count as a plasmon. The lowest zero that is sharp, or has little loss, is the plasmon at 17.16 eV.", "For light polarised across c, the ε₂ of the transitions between bands is already over 1 at 0.3 eV, the lowest energy that is looked at, so no onset is given. A clear window, in which it stays under 1 just above the plasmon, is looked for only where the plasmon lies under 5 eV.", "The absorption of a small sphere of it in water has no strong, clear peak between 0.5 and 5 eV, but rises to 43 μm² per μm³ by 5 eV. The sphere's plasmon needs ε₁ near −3.5 and a small ε₂.", "From 4.49 eV to 5.31 eV, ε₁ is negative for one polarisation and positive for another, and that is the widest of several such stretches. But to count as hyperbolic it has to be larger in size than ε₂ in both, and no such range is 0.05 eV wide. Within that stretch it comes nearest at 4.92 eV, where ε is 3.5 + 8.9i across c and −0.57 + 8.6i along c."]}, "run_times": {"this_property": ["r²SCAN single point with independent-particle optics (10 atoms, 384 k-points, 192-point k-mesh for the optics, 139 bands, k·p interpolation between the k-points): 94 s on 4 vCPUs (AMD EPYC)."]}}